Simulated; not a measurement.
{"material": "amorphous SiO₂/largely crystalline HfO₂ with an oxide layer of 75% Sc and 25% In", "family": "dipole layers between amorphous silica and largely crystalline hafnia", "design": {"dopant": "Sc", "codopant": "In", "share": 25}, "added_cations_1e14_per_cm2": {"In": 1.81, "Sc": 5.44}, "method": "Learned potentials made this structure. NEP89 quenched the two films, and PET-MAD relaxed them, and then, with every mass set to 25 u, melted the middle of the stack at 5000 K, held it at 3200 K for 4.5 ps, cooled it to 1400 K in 9 ps and then to 100 K, and relaxed it. r²SCAN at 500 eV (PAW, Γ point, dipole correction) then relaxed it for up to 12 steps, towards 0.12 eV/Å. Atoms tagged 0 stayed where the potentials put them, and those tagged 2 moved as one body. The undoped stacks' and crystalline oxides' values were calculated beforehand in the DFT code, with the same PAW files. A threshold shift is the vacuum step of a blank, which is the same stack with a layer of HfO₂, less this stack's.", "check_against_measurements": "This method missed its check: for six elements, differences between mean shifts were 0.32 V off, where 0.25 was allowed and predicting no change gives 0.44. That supports a large change's direction, and not its size. The other quantities are unchecked. No measured shift was compared for In. Measured with Sc alone, in other stacks: −0.05 V for a whole film of its oxide, with fixed charge taken out (Adachi et al., ECS Transactions 11(4), 157, 2007).", "limits": "There is no silicon channel, gate metal or fixed charge, and the layer was put at the interface by hand. The potentials have no explicit long-range electrostatics. PET-MAD's energies favour large dipoles more than r²SCAN's do, so it probably exaggerates differences between layers. The slab's free faces can set its gap. The melt's height is fixed by an assumed volume for each oxide, which the added thickness mostly repeats.", "note": "This is one small glass. Its step scatters from glass to glass by 0.6 to 1.2 V, depending on the layer, so only the mean of many is a prediction. A state's shares are as the DFT code divides it among the atoms, and another division would give other shares.", "zero_of_the_shifts": "The blank only adds HfO₂ to HfO₂, which should shift nothing, yet its vacuum step lies 0.26 ± 0.05 V from that of the stack with no layer, for an unknown cause. So the zero of these shifts is unsure by about that much, and those from the blank were mostly more negative than the measured ones. This layer's mean shift is negative from the blank and positive from the stack with no layer, so the calculation doesn't show which way it moves a threshold.", "threshold_shift_of_all_cells_V": {"mean": -0.006, "standard_error": 0.071, "cells": 124, "mean_from_the_stack_with_no_layer": 0.261}, "r2SCAN": {"vacuum_step_hafnia_less_silica_eV": -1.42, "slab_gap_eV": 4.29, "highest_filled_state_shares": {"O": 0.95, "Si": 0.0, "Hf": 0.04, "Sc": 0.0, "In": 0.0}, "lowest_empty_state_shares": {"O": 0.46, "Si": 0.03, "Hf": 0.13, "Sc": 0.24, "In": 0.13}, "threshold_shift_V": -0.442, "largest_force_left_eV_per_angstrom": 0.105, "dopants": {"In": {"effective_coordination_number": 5.27, "oxygen_bond_angstrom": 2.13, "share_of_its_oxygens_on_Si": 0.55, "share_of_its_oxygens_on_Hf": 0.45}, "Sc": {"effective_coordination_number": 4.91, "oxygen_bond_angstrom": 2.092, "share_of_its_oxygens_on_Si": 0.54, "share_of_its_oxygens_on_Hf": 0.64}}, "Si_O_Si_bridges": 38, "oxygens_on_one_Si": 20, "O_O_bonds": 0}, "structure_from_the_learned_potentials": {"cell_angstrom": [10.5, 10.5, 29.0], "elements": "O O O O Si O Si O O O O O Si O O Si Si Si O Si Si O O O Si O Si O O Si O O O Si O O O O O Si Si O O Si O O O O O Si Si O O O O O O Si Si O Si O O O Si Si O O Si O O Si O Hf Hf O O O O O O O O O O O O Hf O O Hf Hf O O O Hf Hf O O Hf O Hf Hf O Hf Hf Hf Hf O O Hf O Hf O O O O O O O O O O Hf O O O O Hf Hf Hf Hf O O O O Hf O Hf O O Hf O O Sc In O O O O Sc O O Sc O O Sc O Sc In Sc O O O", "tags": "01001111001000010100011011110001001000001110110010001011111100011010110121211222221112211222122211121112112111222212111121112122211212222221211111111111111111111111", "positions_angstrom": [[7.958, 3.794, 7.829], [6.278, 8.753, 10.262], [5.118, 6.359, 5.529], [9.864, 5.05, 6.278], [2.834, 9.791, 9.704], [0.465, 2.887, 9.571], [2.652, 3.418, 11.641], [8.708, 7.253, 13.104], [9.252, 0.925, 7.98], [0.346, 1.408, 5.847], [5.7, 5.021, 12.987], [6.62, 9.999, 7.843], [1.799, 3.466, 8.791], [5.679, 4.941, 7.618], [5.818, 0.955, 5.67], [0.409, 10.294, 14.774], [1.825, 1.175, 6.525], [6.674, 1.226, 17.56], [1.164, 7.209, 6.736], [4.845, 2.131, 6.22], [5.746, 4.946, 5.985], [6.588, 3.356, 9.879], [8.935, 2.863, 11.351], [1.703, 10.051, 6.53], [0.776, 1.554, 10.438], [7.347, 6.074, 18.377], [5.911, 9.156, 11.808], [4.968, 7.967, 12.449], [5.318, 7.782, 7.858], [0.31, 5.913, 7.31], [3.46, 8.271, 6.184], [3.514, 2.431, 12.634], [8.858, 8.914, 9.009], [5.643, 9.071, 8.792], [1.366, 10.355, 13.465], [2.117, 8.838, 8.609], [7.311, 4.863, 5.52], [4.976, 3.59, 5.469], [1.847, 2.175, 7.813], [2.095, 8.552, 7.01], [9.369, 7.473, 9.607], [9.93, 1.142, 14.806], [7.648, 0.882, 10.11], [9.296, 1.217, 6.351], [5.934, 7.631, 15.027], [2.915, 3.544, 9.994], [4.357, 10.012, 9.11], [9.771, 6.56, 8.335], [7.077, 9.535, 12.857], [6.4, 3.652, 8.302], [5.002, 7.804, 6.258], [8.697, 2.614, 5.775], [10.424, 7.664, 10.88], [8.28, 0.032, 5.801], [10.14, 0.404, 10.388], [6.586, 2.481, 12.233], [2.69, 4.898, 12.228], [8.908, 0.09, 9.342], [7.515, 2.379, 10.816], [8.419, 6.491, 10.564], [6.719, 10.214, 6.206], [3.318, 1.574, 5.947], [5.481, 2.404, 7.731], [1.068, 3.565, 14.19], [9.306, 1.916, 16.135], [8.514, 4.124, 6.332], [2.139, 0.737, 10.008], [6.064, 8.851, 5.581], [6.593, 3.755, 13.415], [8.098, 4.174, 13.694], [1.253, 4.799, 8.042], [9.482, 6.666, 11.841], [6.177, 2.275, 21.708], [8.572, 9.38, 19.375], [7.642, 2.273, 23.1], [9.349, 3.465, 15.776], [1.429, 8.508, 17.405], [0.924, 5.776, 21.711], [0.925, 9.28, 21.707], [0.927, 2.279, 21.717], [8.9, 9.289, 21.51], [3.688, 7.529, 23.466], [7.76, 1.399, 16.341], [4.158, 8.499, 17.19], [10.143, 4.009, 19.93], [6.494, 4.021, 23.53], [3.652, 9.29, 21.511], [4.107, 2.303, 19.219], [5.09, 0.562, 19.894], [3.687, 4.027, 23.477], [5.064, 7.524, 22.001], [7.647, 5.772, 23.099], [8.217, 7.156, 16.087], [1.25, 7.528, 23.52], [8.903, 2.276, 21.518], [5.058, 0.526, 22.0], [9.005, 5.681, 19.385], [9.941, 9.014, 14.98], [6.773, 8.697, 18.593], [10.308, 0.528, 22.002], [2.195, 6.23, 18.548], [3.131, 9.216, 12.902], [4.848, 9.304, 18.956], [6.5, 7.523, 23.526], [3.847, 5.602, 19.366], [8.266, 4.9, 16.588], [7.647, 9.277, 23.096], [9.228, 2.3, 19.307], [10.143, 0.428, 19.815], [7.65, 0.909, 18.875], [2.397, 5.776, 23.096], [6.174, 9.275, 21.711], [2.395, 2.277, 23.105], [8.934, 4.027, 23.474], [10.401, 5.459, 12.451], [1.243, 0.526, 23.529], [5.811, 2.897, 14.584], [5.637, 2.483, 17.777], [3.951, 10.434, 14.385], [4.709, 7.474, 19.842], [8.934, 0.525, 23.475], [9.553, 9.386, 17.695], [9.572, 7.593, 19.797], [2.742, 6.97, 16.841], [6.491, 0.526, 23.526], [2.687, 8.948, 11.052], [3.685, 0.528, 23.473], [1.246, 4.029, 23.531], [10.312, 7.528, 21.998], [10.187, 7.678, 16.662], [6.224, 7.115, 17.041], [10.311, 4.025, 22.006], [5.605, 0.056, 17.194], [8.901, 5.778, 21.514], [8.939, 7.53, 23.467], [3.654, 5.773, 21.514], [2.396, 9.28, 23.095], [3.652, 2.28, 21.519], [5.059, 4.022, 22.005], [3.323, 3.731, 18.105], [6.176, 5.771, 21.715], [4.763, 6.5, 13.868], [4.597, 6.004, 17.542], [3.458, 2.222, 15.698], [9.842, 3.585, 12.956], [5.175, 1.31, 13.354], [6.37, 5.114, 16.07], [3.571, 5.486, 15.267], [2.867, 7.474, 13.788], [1.068, 6.611, 15.634], [7.876, 8.383, 14.311], [8.259, 3.706, 18.255], [1.491, 0.196, 15.956], [4.578, 3.896, 16.355], [10.164, 1.66, 17.52], [9.867, 5.872, 17.586], [2.161, 1.984, 14.199], [1.207, 2.418, 11.837], [0.946, 10.438, 17.996], [1.659, 5.583, 13.9], [3.669, 0.32, 16.358], [4.962, 3.992, 19.982], [2.935, 0.572, 18.346], [4.808, 10.375, 11.892]]}, "structure_after_r2SCAN": {"cell_angstrom": [10.5, 10.5, 29.0], "elements": "O O O O Si O Si O O O O O Si O O Si Si Si O Si Si O O O Si O Si O O Si O O O Si O O O O O Si Si O O Si O O O O O Si Si O O O O O O Si Si O Si O O O Si Si O O Si O O Si O Hf Hf O O O O O O O O O O O O Hf O O Hf Hf O O O Hf Hf O O Hf O Hf Hf O Hf Hf Hf Hf O O Hf O Hf O O O O O O O O O O Hf O O O O Hf Hf Hf Hf O O O O Hf O Hf O O Hf O O Sc In O O O O Sc O O Sc O O Sc O Sc In Sc O O O", "tags": "01001111001000010100011011110001001000001110110010001011111100011010110121211222221112211222122211121112112111222212111121112122211212222221211111111111111111111111", "positions_angstrom": [[7.958, 3.794, 7.829], [6.286, 8.699, 10.242], [5.118, 6.359, 5.529], [9.864, 5.05, 6.278], [2.844, 9.769, 9.694], [0.474, 2.877, 9.584], [2.682, 3.308, 11.6], [8.326, 7.013, 12.953], [9.252, 0.925, 7.98], [0.346, 1.408, 5.847], [5.542, 4.783, 12.847], [6.62, 9.999, 7.843], [1.799, 3.466, 8.791], [5.679, 4.941, 7.618], [5.818, 0.955, 5.67], [0.34, 9.89, 14.617], [1.825, 1.175, 6.525], [6.507, 0.796, 17.35], [1.164, 7.209, 6.736], [4.845, 2.131, 6.22], [5.746, 4.946, 5.985], [6.592, 3.336, 9.882], [8.888, 2.829, 11.415], [1.703, 10.051, 6.53], [0.783, 1.516, 10.412], [7.215, 5.609, 18.181], [5.834, 9.017, 11.784], [4.908, 7.781, 12.349], [5.318, 7.782, 7.858], [0.31, 5.913, 7.31], [3.46, 8.271, 6.184], [3.521, 2.308, 12.587], [8.858, 8.914, 9.009], [5.643, 9.071, 8.792], [1.302, 10.104, 13.323], [2.117, 8.838, 8.609], [7.311, 4.863, 5.52], [4.976, 3.59, 5.469], [1.847, 2.175, 7.813], [2.095, 8.552, 7.01], [9.304, 7.443, 9.599], [9.853, 0.712, 14.645], [7.642, 0.856, 10.1], [9.296, 1.217, 6.351], [5.75, 7.308, 14.918], [2.941, 3.494, 9.962], [4.357, 10.012, 9.11], [9.771, 6.56, 8.335], [6.913, 9.454, 12.911], [6.4, 3.652, 8.302], [5.002, 7.804, 6.258], [8.697, 2.614, 5.775], [10.263, 7.582, 10.954], [8.28, 0.032, 5.801], [10.132, 0.388, 10.375], [6.572, 2.347, 12.238], [2.693, 4.794, 12.186], [8.9, 0.079, 9.332], [7.491, 2.337, 10.82], [8.32, 6.38, 10.424], [6.719, 10.214, 6.206], [3.318, 1.574, 5.947], [5.481, 2.404, 7.731], [0.955, 3.396, 14.122], [9.154, 1.457, 15.935], [8.514, 4.124, 6.332], [2.142, 0.705, 9.981], [6.064, 8.851, 5.581], [6.446, 3.6, 13.413], [7.886, 4.171, 13.849], [1.253, 4.799, 8.042], [9.28, 6.507, 11.784], [6.026, 1.814, 21.482], [8.406, 8.951, 19.157], [7.49, 1.812, 22.875], [9.188, 2.973, 15.444], [1.208, 8.079, 17.422], [0.772, 5.314, 21.486], [0.773, 8.819, 21.482], [0.775, 1.818, 21.492], [8.748, 8.828, 21.285], [3.537, 7.068, 23.241], [7.606, 0.928, 16.12], [3.94, 8.128, 17.075], [9.98, 3.546, 19.699], [6.343, 3.56, 23.304], [3.5, 8.829, 21.286], [3.939, 1.865, 19.036], [4.936, 0.132, 19.689], [3.535, 3.566, 23.252], [4.913, 7.063, 21.776], [7.495, 5.311, 22.874], [8.041, 6.821, 15.941], [1.098, 7.067, 23.294], [8.751, 1.815, 21.293], [4.907, 0.065, 21.774], [8.889, 5.229, 19.109], [9.872, 8.603, 14.796], [6.617, 8.257, 18.42], [10.157, 0.067, 21.777], [2.006, 5.787, 18.404], [3.06, 9.015, 12.825], [4.694, 8.854, 18.8], [6.348, 7.062, 23.3], [3.668, 5.132, 19.174], [8.107, 4.476, 16.256], [7.495, 8.816, 22.871], [9.054, 1.864, 19.062], [9.98, -0.007, 19.605], [7.474, 0.49, 18.668], [2.245, 5.314, 22.871], [6.022, 8.814, 21.486], [2.244, 1.816, 22.88], [8.783, 3.566, 23.248], [10.202, 5.327, 12.462], [1.091, 0.064, 23.304], [5.692, 2.669, 14.537], [5.454, 2.041, 17.55], [3.93, 10.169, 14.285], [4.581, 7.014, 19.65], [8.782, 0.064, 23.25], [9.337, 9.035, 17.462], [9.421, 7.153, 19.497], [2.572, 6.612, 16.743], [6.34, 0.065, 23.3], [2.644, 8.843, 10.972], [3.533, 0.067, 23.248], [1.094, 3.568, 23.306], [10.16, 7.067, 21.773], [10.01, 7.303, 16.537], [6.08, 6.69, 16.894], [10.159, 3.564, 21.78], [5.448, -0.384, 17.013], [8.75, 5.317, 21.289], [8.787, 7.068, 23.242], [3.502, 5.312, 21.288], [2.244, 8.819, 22.87], [3.5, 1.819, 21.294], [4.907, 3.561, 21.78], [3.157, 3.336, 17.954], [6.024, 5.31, 21.489], [4.575, 6.256, 13.696], [4.411, 5.606, 17.384], [3.265, 1.924, 15.523], [9.651, 3.461, 13.117], [5.141, 1.078, 13.298], [6.182, 4.778, 15.931], [3.421, 5.224, 15.112], [2.728, 7.275, 13.663], [0.938, 6.349, 15.498], [7.678, 8.131, 14.274], [8.142, 3.232, 17.917], [1.397, -0.317, 15.838], [4.399, 3.582, 16.211], [10.016, 1.238, 17.31], [9.7, 5.403, 17.279], [2.006, 1.784, 14.002], [1.242, 2.314, 11.812], [0.794, 10.011, 17.862], [1.527, 5.412, 13.762], [3.514, 0.029, 16.214], [4.839, 3.543, 19.769], [2.74, 0.248, 18.184], [4.714, 10.219, 11.803]]}, "run_times": ["melt and quench of 2 cells with the learned potential PET-MAD, 64 runs (164 atoms): 2,433 to 5,319 s each on 4 vCPUs (AMD EPYC, Intel Xeon).", "r²SCAN relaxation, 126 runs (164 atoms): 102 to 1,076 s each on 16 vCPUs (AMD EPYC, Intel Xeon).", "HSE06 single point, 4 runs (164 atoms): 652 to 1,494 s each on 16 vCPUs (AMD EPYC, Intel Xeon)."]}